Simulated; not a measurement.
{"formula": "PbCo3(CO3)4", "space_group": "R32", "property": "effective masses", "method": {"name": "r²SCAN+U without spin–orbit coupling or phonons, as the bare bands' conductivity masses, averaged over each edge's carriers at 300 K", "program": "The DFT code and BoltzTraP2 26.3.1"}, "notes": ["A carrier's mass is the harmonic mean over directions.", "The distance to the next band is the least at one k-point, among the states within 0.1 eV of the edge.", "The masses are averaged over magnetic domains.", "A density-of-states mass is that of one band with both spins which would hold as many carriers.", "The moments are held in their order, which a real crystal may have lost at 300 K. Another order, even of nearly the same energy, can halve or double a heavy mass.", "Values are capped at 50 mₑ. A heavier mass is only rough, and the interpolation's noise can make it far too light.", "These masses can depend strongly on the U, and with the same U two codes differed by a quarter in one of our tests. Real carriers in such a crystal may hop as small polarons, which are left out.", "Coordinates of k are in the reciprocal axes of the conventional cell.", "The remaining notes are on the crystal's structure and ground state.", "In our tests on oxides, the gap in r²SCAN with a U missed measured ones by 0.5 eV on average, and was about as often too wide as too narrow.", "r²SCAN+U can choose the wrong magnetic order, or give one to a crystal that really has none."], "caution": "Some of these results are doubtful; see the notes after them.", "values": {"electron_mass_mₑ": "over 50", "electron_masses_by_direction_mₑ": {"in the ab plane": "over 50", "along c": "over 50"}, "electron_density_of_states_mass_mₑ": 25, "effective_density_of_conduction_states_at_300_K_per_cm3": 3.2e+21, "conduction_bottom_at": "zone-boundary point k = (0.5, 0.5, 0)", "distance_to_the_next_conduction_band_of_its_spin_eV": 0.09, "distance_to_the_conduction_bottom_of_the_other_spin_eV": 0.06, "hole_mass_mₑ": 3.7, "hole_masses_by_direction_mₑ": {"in the ab plane": 2.9, "along c": 8.6}, "hole_density_of_states_mass_mₑ": 2.9, "effective_density_of_valence_states_at_300_K_per_cm3": 1.3e+20, "valence_top_at": "zone-boundary point k = (0.5, 0.5, 0)", "distance_to_the_next_valence_band_of_its_spin_eV": 0.1, "distance_to_the_valence_top_of_the_other_spin_eV": 0.11}, "structure": {"cell": {"a": 9.641, "c": 7.995}, "sites": [["Pb", "3a", 0, 0, 0], ["Co", "9d", 0.545, 0, 0], ["C", "3b", 0, 0, 0.5], ["C", "9e", 0.4535, 0, 0.5], ["O", "9e", 0.5879, 0, 0.5], ["O", "9e", 0.8662, 0, 0.5], ["O", "18f", 0.0104, 0.2122, 0.1899]], "relaxed_in": "r²SCAN+U (U = 2.3 eV on Co)", "starting_structure": "a calculated one from the Alexandria database"}, "ground_state": {"method": "r²SCAN+U", "program": "dft", "energy_above_hull_meV_per_atom": 34, "magnetic_order": "ferrimagnetic", "kind_of_order_is_decided_in_this_method": false}, "notes_on_the_results": {"notes": ["Electrons, whose edge lies at the zone-boundary point k = (0.5, 0.5, 0): 160 mₑ in the ab plane and 270 along c, with a harmonic mean of 190. Their density-of-states mass, that of one band with both spins which would hold as many carriers as all their valleys do, is 25.5 mₑ. At the edge's own wavevector, the next band of its spin lies 0.12 eV higher. Among the states within 0.1 eV of the edge, that vertical distance falls to about 0.09 eV. The other spin's edge lies about 0.06 eV higher.", "HSE06 puts the valence top in the other spin, so the holes' masses may differ from these.", "The remaining notes are on the crystal's structure and ground state.", "The magnetic order is undecided, since the lowest states are too close to rank with confidence.", "The gap depends on the order: in r²SCAN+U and on the same k-points, another state, with opposed spins and no net moment, has a gap that is 0.17 eV wider."], "on_the_method": {"known_error": "We have no test on magnets or on bands as narrow as its electrons' and holes', whose masses depend strongly on the functional and the U, and whose real carriers often hop as small polarons."}}, "run_times": {"this_property": ["r²SCAN+U single point with band energies, 5 runs (20 atoms, 6×6×6 k-mesh, spin-polarised): from 39 s (bands at 1 k-point) to 3.9 min (bands at 320 k-points) on 16 vCPUs, summing to 8.0 min.", "BoltzTraP2, band interpolation and Boltzmann transport (20 atoms, 11 bands, 345 irreducible k-points): 5 s on 4 vCPUs (AMD EPYC).", "Together these used 2.1 vCPU-hours."]}}